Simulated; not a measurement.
{"formula": "BiCrAsO6", "space_group": "C2", "property": "dielectric response", "method": {"name": "r²SCAN+U (U = 1 eV on Cr) finite displacements for the vibrations and the Born charges, by forces and Berry phases, and HSE06 perturbation theory for the electronic permittivity, at 0 K, in its magnetic order and averaged over that order's domains", "program": "dft", "known_error": "In our tests of this method on magnetic insulators in which HSE06 gave a value, most of them with a U, the electronic permittivity was typically 5% from the measured one (12 crystals, whose mean errors reached 10%), and the static one typically 7% (15, many measured at room temperature, whose mean errors reached 21%)."}, "notes": ["Perturbation theory here doesn't take r²SCAN with spin, so the electronic permittivity is HSE06's, on the same structure.", "r²SCAN can greatly overstate the polar distortion of a salt of Pb or Bi, and the frequencies and the static permittivity may then be well off.", "The indices and the reflectance, at normal incidence, hold well below the gap and above the vibrations, and the polarisability is by Clausius and Mossotti's relation. A single permittivity is a mean over directions, and the single index and the reflectance follow from the mean electronic permittivity. The principal indices are listed lowest first, and the birefringence is their spread.", "Tensors have x along a and y in the plane of a and b, and a Born tensor is that of the atom at its site's listed position, with a row for each direction of the field. An element's sites are numbered in the structure's order.", "The listed frequencies are harmonic, at Γ and transverse, with each degenerate set given once. Stability away from Γ wasn't calculated.", "The static permittivity is for a cell that keeps its shape, so it leaves out any part from a piezoelectric strain.", "The values leave out spin–orbit coupling.", "The remaining notes are on the crystal's structure and ground state.", "r²SCAN+U can choose the wrong magnetic order, or give one to a crystal that really has none."], "caution": "Some of these results are doubtful; see the notes after them.", "structure": {"cell": {"a": 5.029, "b": 8.532, "c": 4.974, "beta": 91.23}, "sites": [["Bi", "2a", 0, 0, 0], ["Cr", "2b", 0, 0.6654, 0.5], ["As", "2b", 0, 0.3236, 0.5], ["O", "4c", 0.1253, 0.4847, 0.705], ["O", "4c", 0.1793, 0.1814, 0.7114], ["O", "4c", 0.2002, 0.7993, 0.7089]], "relaxed_in": "r²SCAN+U (U = 1 eV on Cr)", "starting_structure": "a calculated one from the Alexandria database"}, "values": {"static_permittivity": 33.3, "electronic_permittivity": 5.52, "ionic_permittivity": 27.8, "refractive_index": 2.35, "principal_refractive_indices": [2.261, 2.331, 2.449], "birefringence": 0.188, "reflectance_below_the_gap": 0.162, "electronic_polarisability_Å3_per_formula_unit": 15.3, "static_permittivity_tensor": [[42.1, 0, 10.2], [0, 21.6, 0], [10.2, 0, 36.3]], "electronic_permittivity_tensor": [[5.66, 0, 0.43], [0, 5.44, 0], [0.43, 0, 5.45]], "born_charges_e": [{"site": "Bi", "mean": 5.36, "tensor": [[4.84, 0, 0.47], [0, 4.72, 0], [0.09, 0, 6.52]]}, {"site": "Cr", "mean": 4.56, "tensor": [[5.5, 0, 0.86], [0, 4.3, 0], [0.6, 0, 3.88]]}, {"site": "As", "mean": 4.87, "tensor": [[5.63, 0, -0.55], [0, 5.66, 0], [0.91, 0, 3.34]]}, {"site": "O1", "mean": -2.61, "tensor": [[-2.78, 0.27, -1.52], [0.19, -2.67, 0.15], [-1.45, 0.25, -2.38]]}, {"site": "O2", "mean": -2.41, "tensor": [[-2.63, -0.17, 1.0], [-0.23, -2.19, 1.11], [0.65, 1.14, -2.4]]}, {"site": "O3", "mean": -2.38, "tensor": [[-2.57, -0.16, 0.14], [-0.41, -2.48, -1.07], [0, -1.24, -2.09]]}], "infrared_active_frequencies_cm-1": [99, 110, 112, 196, 224, 237, 252, 327, 343, 353, 357, 394, 410, 462, 494, 497, 511, 541, 577, 611, 661, 681, 698, 707], "permittivity_that_each_adds": [8.51, 6.56, 3.14, 1.27, 1.5, 0.09, 0.01, 0.78, 0.21, 0.89, 0.08, 0.33, 1.37, 0.12, 1.12, 0.27, 0.58, 0.36, 0.17, 0.43, 0.01, 0.01, 0.0, 0.0], "other_optical_frequencies_cm-1": [], "highest_polar_longitudinal_frequency_cm-1": 758}, "ground_state": {"method": "r²SCAN+U", "program": "dft", "energy_above_hull_meV_per_atom": 42, "magnetic_order": "antiferromagnetic"}, "notes_on_the_results": {"notes": ["Of the 27.8 that the ions add to the mean permittivity, 8.51 comes from the vibration at 99 cm⁻¹ (kinetic energy 49% Bi, 30% O and 15% As), 6.56 from that at 110 cm⁻¹ (50% Bi, 31% O and 13% As) and 3.14 from that at 112 cm⁻¹ (51% Bi, 24% O, 14% As and 11% Cr). The polar vibrations' mean frequency, weighted by what each adds and taken over inverse squares, is 126 cm⁻¹.", "The lowest optical vibration's kinetic energy is 49% Bi, 30% O and 15% As, and the highest one's 98% O.", "Where the gap without exact exchange is narrow or closed, as it is here, HSE06's electronic permittivity can be far off.", "For comparison, the crystal was relaxed again and calculated wholly in PBEsol, with a U of 2.8 eV on Cr. Its volume there is 0.2% smaller. Its gap on the k-mesh is then 0.66 eV. That gives a mean electronic permittivity of 7.40 and a static one of 33.8, with the lowest vibration at 105 cm⁻¹. That relaxation, and any run in PBEsol with phonons or Berry phases, count in this record's times, but not in its values.", "The remaining notes are on the crystal's structure and ground state.", "In our tests on oxides of tetravalent or pentavalent Cr, so narrow a gap in r²SCAN with a U was typically a quarter of HSE06's. So it may be several times too narrow, though the only one that we could set against measurement was too wide."]}, "run_times": {"this_property": ["r²SCAN+U finite-difference Γ-point phonons with their ground state (18 atoms, 120 k-points, spin-polarised): 12 min on 16 vCPUs (AMD EPYC).", "r²SCAN+U single point with Berry-phase polarisation, 55 runs (18 atoms, 320 k-points, spin-polarised): 40 to 79 s each on 16 vCPUs, summing to 59 min.", "HSE06 single point (18 atoms, 50 k-points, spin-polarised): 6.7 min on 16 vCPUs (AMD EPYC).", "HSE06 DFPT permittivity and Born charges with their ground state (18 atoms, 50 k-points, further k-points of its own for the field's response, spin-polarised): 8.1 min on 32 vCPUs (AMD EPYC).", "PBEsol+U single point, 4 runs (18 atoms, spin-polarised): from 12 s (32 k-points, light settings) to 24 s (50 k-points) on 4 vCPUs (AMD EPYC), summing to 68 s.", "PBEsol+U single point (18 atoms, 256 k-points, spin-polarised): 49 s on 16 vCPUs (AMD EPYC).", "PBEsol+U search for the lowest filling of the orbitals, 2 runs (18 atoms, 18 k-points, spin-polarised, light settings): 11 to 61 s each on 4 vCPUs (AMD EPYC).", "PBEsol+U relaxation, 2 runs (18 atoms, spin-polarised): 40 s (90 k-points, 10 steps) and 46 s (192 k-points, 2 steps) on 16 vCPUs (AMD EPYC).", "PBEsol+U single point with band energies, 3 runs (18 atoms, 192 k-points, spin-polarised): from 18 s (bands at 15 k-points) to 79 s (bands at 287 k-points) on 16 vCPUs (AMD EPYC), summing to 2.0 min.", "PBEsol+U DFPT Γ-point phonons, permittivity and Born charges with their ground state (18 atoms, 192 k-points, further k-points of its own for the field's response, spin-polarised): 5.0 min on 16 vCPUs (AMD EPYC).", "Together these used 28 vCPU-hours."]}}